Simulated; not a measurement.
{"formula": "LuAuS2", "space_group": "P6_3/mmc", "property": "effective masses", "method": {"name": "r²SCAN+rVV10 without spin–orbit coupling or phonons, as the bare bands' conductivity masses, averaged over each edge's carriers at 300 K", "program": "The DFT code and BoltzTraP2 26.3.1", "known_error": "In our tests against HSE06 with spin–orbit coupling, r²SCAN's mean masses were 8% off for the electrons of 12 semiconductors and 13% off for the holes of nine, which were mostly too light."}, "notes": ["A carrier's mass is the harmonic mean over directions.", "The distance to the next band is the least at one k-point, among the states within 0.1 eV of the edge.", "Spin–orbit coupling on its heavy atoms can change the masses markedly.", "Spin–orbit coupling splits a degenerate valence top, and can make the holes' density-of-states mass lighter.", "The remaining notes are on the crystal's structure and ground state.", "The gap in r²SCAN+rVV10 is typically 20 to 30% too narrow, by our tests.", "With spin–orbit coupling a gap in r²SCAN+rVV10 is usually too narrow, so it needn't be nearer the real one than the gap without."], "caution": "The crystal's structure or ground state is in some doubt; see the notes after the results.", "structure": {"cell": {"a": 3.93, "c": 14.719}, "sites": [["Lu", "2a", 0, 0, 0], ["Au", "2c", "1/3", "2/3", 0.25], ["S", "4f", "1/3", "2/3", 0.0949]], "relaxed_in": "r²SCAN+rVV10", "starting_structure": "a calculated one, made by putting other elements into a structure from the Materials Project or the Crystallography Open Database and relaxing it with the learned potential PET-OMat"}, "values": {"electron_mass_mₑ": 0.54, "electron_masses_by_direction_mₑ": {"in the ab plane": 0.77, "along c": 0.33}, "electron_density_of_states_mass_mₑ": 1.9, "effective_density_of_conduction_states_at_300_K_per_cm3": 6.6e+19, "conduction_bottom_at": "M", "distance_to_the_next_conduction_band_eV": 0.56, "hole_mass_mₑ": 0.54, "hole_masses_by_direction_mₑ": {"in the ab plane": 0.65, "along c": 0.4}, "hole_density_of_states_mass_mₑ": 0.86, "effective_density_of_valence_states_at_300_K_per_cm3": 2e+19, "valence_top_at": "Γ", "distance_to_the_next_valence_band_eV": 0.0}, "ground_state": {"method": "r²SCAN+rVV10", "program": "dft", "energy_above_hull_meV_per_atom": 56, "magnetic_order": "none"}, "notes_on_the_results": {"notes": ["Two bands meet at the valence top, to within 5 meV.", "The remaining notes are on the crystal's structure and ground state.", "Another structure of this formula, one built by analogy in space group Pnma, lies 20 meV per atom below the crystal."]}, "run_times": {"this_property": ["r²SCAN+rVV10 single point with band energies, 2 runs (8 atoms, 72 k-points): 8 s (bands at 20 k-points) and 10 s (bands at 32 k-points) on 4 vCPUs (Intel Xeon).", "r²SCAN+rVV10 single point with band energies, 4 runs (8 atoms, 72 k-points): from 6 s (bands at 134 k-points) to 17 s (bands at 245 k-points) on 16 vCPUs, summing to 46 s.", "BoltzTraP2, band interpolation and Boltzmann transport (8 atoms, 6 bands, 395 irreducible k-points): 18 s on 4 vCPUs (Intel Xeon).", "Together these used 15 vCPU-minutes."]}}